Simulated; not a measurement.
{"formula": "Pt8B2P", "space_group": "C2/m", "property": "optical response and colour of a metal", "method": {"name": "r²SCAN", "program": "dft", "known_error": "In our tests on 21 metals, its reflectance near 633 nm missed the measured one by 4 percentage points in the median, but by 19 to 28 in copper, TiN and AuAl₂, and in an earlier test by 38 in VN."}, "notes": ["The spectrum is that of independent particles, without local fields or spin–orbit coupling. The free electrons' damping isn't calculated, but taken as 0.1 eV. The transitions between bands are smeared by 0.1 eV, and their lifetimes, which would smooth peaks and dips, are left out.", "A reflectance is a flat surface's at normal incidence, and the colour is that of its mirror reflection in daylight. They and ε are means over polarisations. The film is free-standing and has that mean ε, and the sunlight is AM1.5G. The sphere is far smaller than the wavelength, and a value for a range is a mean over photon energy.", "The lowest plasmon is taken as the first energy at which ε₁ rises through zero with an ε₂ under 2, or under 5 if that zero is sharp. The strongest peak of energy loss can lie far higher. Over 8 eV ε₁ often grazes zero, so the plasmon can be many eV wide, and another zero could have counted. Its energy hasn't been tested against measurement."], "structure": {"cell": {"a": 15.997, "b": 3.501, "c": 5.644, "beta": 97.56}, "sites": [["Pt", "4i", 0.0738, 0, 0.6714], ["Pt", "4i", 0.1955, 0, 0.3746], ["Pt", "4i", 0.3131, 0, 0.0664], ["Pt", "4i", 0.436, 0, 0.7689], ["B", "4i", 0.3435, 0, 0.4331], ["P", "2a", 0, 0, 0]], "relaxed_in": "r²SCAN", "starting_structure": "a calculated one from the Alexandria database"}, "values": {"unscreened_plasma_energy_of_free_electrons_eV": 3.94, "least_unscreened_plasma_energy_over_polarisations_eV": 3.46, "polarisation_of_plasmon_and_onset": "in the direction in which the crystal conducts best", "lowest_plasmon_eV": 21.63, "interband_onset_eV": null, "reflectance_percent": {"450 nm": 54, "550 nm": 55, "633 nm": 54, "650 nm": 54}, "permittivity_at_633_nm": {"ε1": 1.9, "ε2": 22}, "interband_ε2": {"0.5 eV": 79, "0.75 eV": 62, "1 eV": 46, "1.25 eV": 33, "1.5 eV": 25, "2 eV": 22, "3 eV": 16, "5 eV": 9.0}, "colour_CIELAB": {"L*": 79, "a*": -1, "b*": 0, "C*": 1}, "sunlight_absorbed_by_an_opaque_piece_percent": 40, "daylight_through_a_10_nm_film_percent": 20, "width_of_hyperbolic_range_eV": 0.0, "absorption_of_a_small_sphere_in_water_um2_per_um3": {"400 to 700 nm": 13, "700 to 1350 nm": 4.9}, "mean_interband_ε2_from_800_to_2500_nm": 47}, "ground_state": {"method": "r²SCAN", "program": "dft", "energy_above_hull_meV_per_atom": 46, "magnetic_order": "none"}, "notes_on_the_results": {"notes": ["The free electrons' plasma energy is 3.94 eV (4.3 at 13° from c, 4.0 along b and 3.5 at 20° from a). The plasmon is given for light polarised in the direction in which the crystal conducts best. That polarisation's ε₁ first rises through zero at 1.80 eV, but with an ε₂ of 21 that is too damped to count as a plasmon. The lowest zero that is sharp, or has little loss, is the plasmon at 21.63 eV.", "For light polarised in the direction in which the crystal conducts best, the ε₂ of the transitions between bands is already over 1 at 0.3 eV, the lowest energy that is looked at, so no onset is given. A clear window, in which it stays under 1 just above the plasmon, is looked for only where the plasmon lies under 5 eV.", "At 633 nm, by axis, ε is −0.22 + 23i at 38° from c, 2.1 + 21i along b and 4.0 + 21i at 30° from a. Depending on the polarisation, the reflectance runs from 52 to 56%, a contrast of 5 points by the unrounded values.", "The absorption of a small sphere of it in water has no strong, clear peak between 0.5 and 5 eV, but rises to 53 μm² per μm³ by 5 eV. The sphere's plasmon needs ε₁ near −3.5 and a small ε₂.", "From 1.50 eV to 2.68 eV, ε₁ is negative for one polarisation and positive for another, and that is the widest of several such stretches. But to count as hyperbolic it has to be larger in size than ε₂ in both, and no such range is 0.05 eV wide. Within that stretch it comes nearest at 2.32 eV, where ε is −2.8 + 22i at 47° from c and 3.0 + 24i at 39° from a."]}, "run_times": {"this_property": ["r²SCAN single point with independent-particle optics (11 atoms, 384 k-points, 169 bands, k·p interpolation between the k-points): 86 s on 16 vCPUs (Intel Xeon)."]}}